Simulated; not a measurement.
{"formula": "Mo2Rh2Pt", "space_group": "C2/c", "property": "relaxed structure and formation energy", "method": {"name": "r²SCAN", "program": "dft", "known_error": "On alloys and other crystals with few anions or none in our tests, it missed measured formation enthalpies by 0.05 eV per atom and volumes by 1.5% on average. Its competing phases and elements may have used any of our builds. Put on one zero, their energies agreed within 0.13 meV per atom in nine of ten, but about one magnetic run in fifty ended in another state."}, "notes": ["A learned potential took the relaxation's first steps, and DFT finished it. No distortion of lower symmetry was looked for, except any that an order of spins or orbitals brings, so the crystal may be unstable against one.", "The values with spin–orbit coupling rest on a further run, with no atom moved. All the others leave it out.", "The hull is built from a list of measured and predicted phases of these elements, in the same method. Most of those were relaxed by a learned potential and then loosely by DFT, which in a few left the potential's cell as it was.", "In our tests the cohesive energies of 22 transition metals missed by 0.4 eV per atom on average, and a compound carries its elements' errors in proportion.", "The states at the Fermi level are averaged over about 0.1 eV.", "The formation energy is relative to bcc Mo, fcc Rh and fcc Pt.", "Our list of phases has no other structure of this formula, so none was compared."], "values": {"formation_energy_eV_per_atom": -0.213, "energy_above_hull_meV_per_atom": 80, "cohesive_energy_eV_per_atom": 5.78, "band_gap_eV": 0.0, "states_at_fermi_level_per_eV_per_atom": 0.8, "unenhanced_sommerfeld_coefficient_mJ_per_K2_per_mol_of_atoms": 1.88, "density_g_per_cm3": 13.45, "volume_Å3_per_atom": 14.64, "magnetic_order": "none", "formation_energy_with_spin_orbit_eV_per_atom": -0.212, "band_gap_with_spin_orbit_eV": 0.0, "states_at_fermi_level_with_spin_orbit_per_eV_per_atom": 0.8, "dimensions_of_bonding": 3, "is_polar": false, "nearest_neighbours_Å": {"Mo–Rh": 2.65, "Mo–Pt": 2.68}, "neighbours": {"Mo": "6 Rh at 2.65 to 2.78 Å, 3 Mo (2 at 2.67 and 1 at 2.97 Å) and 3 Pt (1 at 2.68, 1 at 2.79 and 1 at 2.84 Å) [anticuboctahedron]", "Rh": "6 Mo at 2.65 to 2.78 Å, 3 Pt (1 at 2.71 and 2 at 2.75 Å) and 3 Rh (1 at 2.76 and 2 at 2.78 Å) [anticuboctahedron]", "Pt": "6 Mo (2 at 2.68, 2 at 2.79 and 2 at 2.84 Å) and 6 Rh (2 at 2.71 and 4 at 2.75 Å) [anticuboctahedron]"}, "shortest_distances_of_other_pairs_Å": {"Pt–Pt": 3.89}, "lowest_mixture_of_other_formulas": [{"formula": "MoRh2", "space_group": "Pnma", "share_of_atoms": 0.6, "formation_energy_eV_per_atom": -0.256, "structure_is_from": "Alexandria"}, {"formula": "MoPt", "space_group": "Pmma", "share_of_atoms": 0.4, "formation_energy_eV_per_atom": -0.348, "structure_is_from": "the Materials Project"}], "energy_above_that_mixture_meV_per_atom": 80}, "structure": {"cell": {"a": 9.242, "b": 4.792, "c": 7.107, "beta": 111.52}, "sites": [["Mo", "8f", 0.106, 0.1595, 0.4653], ["Rh", "8f", 0.1958, 0.327, 0.1495], ["Pt", "4e", 0, 0.6658, 0.25]], "relaxed_in": "r²SCAN", "before_relaxation": {"source": "a calculated one from the Alexandria database", "space_group": "C2/c", "cell": {"a": 9.325, "b": 4.83, "c": 7.155, "beta": 111.45}, "sites": [["Mo", "8f", 0.1057, 0.1603, 0.4636], ["Rh", "8f", 0.1956, 0.3272, 0.1493], ["Pt", "4e", 0, 0.6665, 0.25]]}}, "notes_on_the_results": {"notes": ["No lower state came from starting with parallel or opposed spins."]}, "run_times": {"relaxation_and_ground_state": ["The learned potential PET-MAD, first guess at the structure, which DFT may not use (10 atoms): 16 s on 4 vCPUs (AMD EPYC).", "r²SCAN single point, 2 runs (10 atoms): 12 s (240 k-points, light settings) and 25 s (72 k-points, spin-polarised) on 4 vCPUs (Intel Xeon).", "r²SCAN single point, 9 runs: from 6 s (10 atoms, 240 k-points, spin-polarised, light settings) to 36 s (20 atoms, 120 k-points, spin-polarised, light settings) on 16 vCPUs, summing to 2.5 min.", "r²SCAN relaxation (10 atoms, 288 k-points, 6 steps): 12 s on 16 vCPUs (Intel Xeon).", "r²SCAN single point with band energies (10 atoms, 320 k-points, bands at 444 k-points): 22 s on 16 vCPUs (Intel Xeon).", "r²SCAN single point with density of states (10 atoms, 147 k-points, 1,176-point k-mesh for the density of states): 7 s on 16 vCPUs (AMD EPYC).", "r²SCAN+SOC single point with density of states (10 atoms, 147 k-points, 1,176-point k-mesh for the density of states): 54 s on 16 vCPUs (Intel Xeon).", "Together these used 68 vCPU-minutes."]}}